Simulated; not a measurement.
{"formula": "C19H16N2O2", "space_group": "P-1", "property": "band gap", "method": {"name": "HSE06, without phonons or spin–orbit coupling, but for the values that name the coupling", "program": "dft", "known_error": ""}, "notes": ["Coordinates of k are in the reciprocal axes of the conventional cell."], "structure": {"cell": {"a": 8.942, "b": 9.428, "c": 9.214, "alpha": 91.77, "beta": 102.8, "gamma": 105.87}, "sites": [["C", "2i", 0.0302, 0.0023, 0.2121], ["C", "2i", 0.0629, 0.8805, 0.153], ["C", "2i", 0.1201, 0.6845, 0.4734], ["C", "2i", 0.1442, 0.5859, 0.2433], ["C", "2i", 0.1468, 0.1389, 0.2432], ["C", "2i", 0.1944, 0.8266, 0.5735], ["C", "2i", 0.2106, 0.6225, 0.1092], ["C", "2i", 0.2114, 0.8933, 0.1213], ["C", "2i", 0.2376, 0.5097, 0.0297], ["C", "2i", 0.2459, 0.7642, 0.0572], ["C", "2i", 0.2949, 0.1525, 0.2118], ["C", "2i", 0.3048, 0.5425, 0.9071], ["C", "2i", 0.3268, 0.0312, 0.149], ["C", "2i", 0.3377, 0.4301, 0.8141], ["C", "2i", 0.3404, 0.2917, 0.8629], ["C", "2i", 0.3661, 0.4599, 0.673], ["C", "2i", 0.3704, 0.186, 0.7739], ["C", "2i", 0.3943, 0.3536, 0.5838], ["C", "2i", 0.397, 0.2163, 0.6336], ["H", "2i", 0.0285, 0.2257, 0.87], ["H", "2i", -0.0074, 0.6673, 0.4239], ["H", "2i", 0.0865, 1.0096, 0.7662], ["H", "2i", 0.1215, 0.2343, 0.2901], ["H", "2i", 0.1331, 0.5878, 0.531], ["H", "2i", 0.1439, 0.8187, 0.6712], ["H", "2i", 0.1721, 0.9203, 0.5148], ["H", "2i", 0.2077, 0.3989, 0.065], ["H", "2i", 0.3234, 0.8454, 0.6141], ["H", "2i", 0.322, 0.2655, 0.9723], ["H", "2i", 0.3641, 0.5668, 0.6344], ["H", "2i", 0.3725, 0.0798, 0.8153], ["H", "2i", 0.3879, 0.2578, 0.2348], ["H", "2i", 0.4129, 0.3775, 0.4739], ["H", "2i", 0.4418, 0.0437, 0.1227], ["H", "2i", 0.4199, 0.1342, 0.5634], ["O", "2i", 0.049, 0.4679, 0.2497], ["O", "2i", 0.2013, 0.6959, 0.3519], ["N", "2i", 0.3127, 0.7887, 0.9402], ["N", "2i", 0.3442, 0.6815, 0.8687]], "relaxed_in": "r²SCAN+rVV10", "starting_structure": "a measured one from the Crystallography Open Database"}, "values": {"band_gap_eV": 3.48, "gap_type": "indirect, but nearly direct", "valence_top_at": "zone-boundary point k = (0.5, −0.5, 0)", "conduction_bottom_at": "zone-boundary point k = (0, 0, 0.5)", "least_direct_gap_eV": 3.5, "least_direct_gap_at": "zone-boundary point k = (0, 0, 0.5)", "band_gap_with_spin_orbit_eV": 3.48}, "ground_state": {"method": "r²SCAN+rVV10", "program": "dft", "energy_above_hull_meV_per_atom": 222, "band_gap_eV": 2.69, "magnetic_order": "none"}, "notes_on_the_results": {"notes": ["Spin–orbit coupling doesn't change the gap in r²SCAN on this structure, and so is taken not to change HSE06's.", "The remaining notes are on the crystal's structure and ground state.", "Its volume ends 9% smaller than in the measured structure from which it began. The calculation leaves out thermal and zero-point expansion."]}, "run_times": {"this_property": ["HSE06 single point with band energies (78 atoms, 12 k-points, bands at 8 k-points): 49 s on 32 vCPUs (Intel Xeon).", "r²SCAN single point, 2 runs (78 atoms): 19 s (60 k-points) and 20 s (18 k-points) on 16 vCPUs.", "r²SCAN single point with band energies, 3 runs (78 atoms, 18 k-points): from 12 s (bands at 30 k-points) to 36 s (bands at 78 k-points) on 16 vCPUs, summing to 83 s.", "r²SCAN+SOC single point with band energies (78 atoms, 18 k-points, with a search for the band edges over many further k-points): 28 s on 16 vCPUs (AMD EPYC).", "Together these used 66 vCPU-minutes.", "Of these, the runs added for a study of the band edges with spin–orbit coupling (methods run: r²SCAN, r²SCAN+SOC) used 40 vCPU-minutes.", "A calculation may also rest on runs that weren't added for it."]}}